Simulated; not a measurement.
{"material": "SrSnO₃/YLuO₃ on SrSnO₃(001)", "family": "junctions of perovskite oxides", "design": {"substrate": "SrSnO3", "face": "001", "first": "SrSnO3", "second": "YLuO3"}, "junction": "SrSnO₃/YLuO₃ on SrSnO₃(001)", "structure": "perovskite", "substrate": "SrSnO₃", "face": "(001)", "method": {"program": "dft", "version": "0.2.0 for most permittivities and relaxations of superlattices", "settings": "PAW at 520 eV. Each layer is relaxed in r²SCAN as a strained bulk crystal. Its band edges are those of a dielectric-dependent hybrid, which is PBE0 with its share of exact exchange set once to the inverse of the layer's electronic permittivity in r²SCAN. r²SCAN adds the shifts from a finer k-mesh and from spin–orbit coupling. The potentials at the atoms of an r²SCAN superlattice line up the two layers, whose middles are held while the interfaces relax, and the barriers are the mean of its two interfaces'."}, "check_against_measurements": {"summary": "The barrier for holes was compared with five measured junctions (Schafranek et al., 2011; Treske et al., 2015; Baniecki et al., 2017; Kim et al., 2019; Hoffmann et al., 2026), which are too few for a verdict. Two of the five are photoemission values that their authors think 0.3 and 0.4 eV too small, and two more junctions were left out since laboratories disagree. Its mean error was 0.58 eV in a value, more than the measured values' mean size of 0.34 eV, and 0.43 eV in a change between two junctions, which beats predicting no change (0.73 eV) only through one of the five. Two barriers calculated as 1.1 eV were measured as 0.16 and 0.30 eV, and one calculated as −0.54 eV as 0.15 eV. HSE06, which hadn't been chosen beforehand, did better on the same five, with 0.37 eV in a value and 0.16 eV in a change. The barrier for electrons did worse than predicting no change, with a mean error of 1.2 eV on six junctions, whose values were derived from valence offsets and gaps, or from tunnelling fits that their authors call underestimates (Kim et al., 2017 and 2019; Cho et al., 2021). Alloys and the gaps are unchecked.", "properties": {"barrier for holes": {"bar": "missed, with too few cases, an error in a change of 0.43 eV, against a bar of 0.35 and 0.73 for predicting no change, and an error in a value of 0.58 eV, against a bar of 0.17", "least_change_taken_as_resolved": "0.75 eV"}}, "failed": {"barrier for electrons": "an error in a change of 0.83 eV, against a bar of 0.13 and 0.27 for predicting no change"}}, "warnings": "An alloy is one small ordered cell, the interfaces are undoped, and the atoms don't vibrate. Whether a layer could be grown, or would relax its strain, separate or take another structure, is untested. Each bulk layer keeps a centre of inversion, so a ferroelectric is calculated unpolarised. The superlattice's free planes can polarise. In five junctions with a titanate, barring their moves in the plane changed the r²SCAN line-up by up to 0.05 eV. Relaxed in the DFT code's r²SCAN, eleven alloys' lattice constants lay from 0.1% below to 0.8% above the interpolated ones, so an alloy's strains can be out by that much. Two B cations in equal amounts are in rock-salt order, whose gap may be far from a random alloy's. The layers share an AO plane at one interface and a BO₂ plane at the other, and the barriers are the mean of the two. Those planes leave no charge even where the cations' valences differ, so any electron gas is left out.", "definitions": "The barrier for electrons is the second layer's conduction edge less the first's, and that for holes is the first's valence edge less the second's. Of the four methods, the last is the result, and the only one that the check against measurements speaks of. The substrate only sets the lattice in the plane. Strain is positive under tension, against a lattice that in an alloy is interpolated linearly between calculated ones.", "barriers_from_the_first_layer_into_the_second_eV": {"r²SCAN": {"electrons": 3.125, "holes": -1.008}, "HSE06": {"electrons": 3.2, "holes": -0.842}, "dielectric-dependent hybrid": {"electrons": 3.184, "holes": -0.912}, "that hybrid with spin–orbit coupling": {"electrons": 3.179, "holes": -1.091}}, "calculated_alignment": "staggered (type II)", "layers": [{"material": "SrSnO₃", "is_an_ordered_model_of_an_alloy": false, "strains_along_the_cell_vectors_in_the_plane_percent": [0.0, 0.0], "principal_strains_in_the_plane_percent": [0.0, 0.0], "strain_along_the_growth_percent": -0.06, "mean_bonds_A": {"Sn–O": 2.06}, "mean_B_O_B_angles_degrees": {"in the plane": 158.3, "across the plane": 158.1}, "electronic_permittivity_r2scan": 3.98, "share_of_exact_exchange": 0.251, "orbitals_of_the_edges_r2scan": {"valence": {"O 2p": 0.992, "Sr 4p": 0.006}, "conduction": {"O 2s": 0.236, "O 2p": 0.208, "Sn 5s": 0.456, "Sr 4s": 0.007, "Sr 5s": 0.092}}, "gap_eV": {"r²SCAN": 2.631, "HSE06": 3.542, "dielectric-dependent hybrid": 4.276, "that hybrid with spin–orbit coupling": 4.281}, "structure_before_relaxing_A": {"symbols": ["O", "O", "O", "O", "O", "O", "O", "O", "O", "O", "O", "O", "Sn", "Sn", "Sn", "Sn", "Sr", "Sr", "Sr", "Sr"], "cell": [[5.723, 0.0, 0.0], [0.0, 5.723, 0.0], [0.0, 0.0, 8.094]], "positions": [[1.287675, 1.573825, -0.202339], [4.149175, 1.287675, 0.202339], [1.573825, 4.435325, -0.202339], [4.435325, 4.149175, 0.202339], [0.286166, 0.0, 2.0235], [2.575334, 2.8615, 2.0235], [1.287675, 1.573825, 4.249339], [4.149175, 1.287675, 3.844661], [1.573825, 4.435325, 4.249339], [4.435325, 4.149175, 3.844661], [-0.286166, 0.0, 6.0705], [3.147666, 2.8615, 6.0705], [0.0, 0.0, 0.0], [2.8615, 2.8615, 0.0], [0.0, 0.0, 4.047], [2.8615, 2.8615, 4.047], [2.8615, 0.0, 2.0235], [0.0, 2.8615, 2.0235], [2.8615, 0.0, 6.0705], [0.0, 2.8615, 6.0705]]}, "structure_after_relaxing_A": {"symbols": ["O", "O", "O", "O", "O", "O", "O", "O", "O", "O", "O", "O", "Sn", "Sn", "Sn", "Sn", "Sr", "Sr", "Sr", "Sr"], "cell": [[5.723, 0.0, 0.0], [0.0, 5.723, 0.0], [0.0, 0.0, 8.089537]], "positions": [[1.243903, 1.615774, 7.803698], [4.105403, 1.245726, 0.285839], [1.617597, 4.477274, 7.803698], [4.479097, 4.107226, 0.285839], [0.38416, 0.076092, 2.022384], [2.47734, 2.937592, 2.022384], [1.243903, 1.615774, 4.330608], [4.105403, 1.245726, 3.758929], [1.617597, 4.477274, 4.330608], [4.479097, 4.107226, 3.758929], [5.33884, -0.076092, 6.067153], [3.24566, 2.785408, 6.067153], [0.0, 0.0, -0.0], [2.8615, 2.8615, -0.0], [-0.0, 0.0, 4.044769], [2.8615, 2.8615, 4.044769], [2.892675, -0.151391, 2.022384], [-0.031175, 2.710109, 2.022384], [2.830325, 0.151391, 6.067153], [0.031175, 3.012891, 6.067153]]}}, {"material": "YLuO₃", "is_an_ordered_model_of_an_alloy": false, "strains_along_the_cell_vectors_in_the_plane_percent": [-0.54, -0.54], "principal_strains_in_the_plane_percent": [-0.54, -0.54], "strain_along_the_growth_percent": 1.3, "mean_bonds_A": {"Lu–O": 2.206}, "warning": "The spin–orbit shift of a valence edge with Lu 4f in it is r²SCAN's, and is too large. In LaLuO₃ the DFT code gives 0.21 eV in r²SCAN, and 0.04 eV in the hybrid itself.", "mean_B_O_B_angles_degrees": {"in the plane": 136.6, "across the plane": 131.1}, "electronic_permittivity_r2scan": 4.13, "share_of_exact_exchange": 0.242, "orbitals_of_the_edges_r2scan": {"valence": {"O 2p": 0.733, "Lu 5p": 0.008, "Lu 4f": 0.259}, "conduction": {"O 2s": 0.21, "O 2p": 0.032, "Lu 5s": 0.011, "Lu 6s": 0.169, "Lu 5d": 0.047, "Y 4s": 0.011, "Y 5s": 0.328, "Y 4d": 0.192}}, "gap_eV": {"r²SCAN": 4.748, "HSE06": 5.901, "dielectric-dependent hybrid": 6.548, "that hybrid with spin–orbit coupling": 6.369}, "structure_before_relaxing_A": {"symbols": ["O", "O", "O", "O", "O", "O", "O", "O", "O", "O", "O", "O", "Lu", "Lu", "Lu", "Lu", "Y", "Y", "Y", "Y"], "cell": [[5.723, 0.0, 0.0], [0.0, 5.723, 0.0], [0.0, 0.0, 8.163417]], "positions": [[1.287675, 1.573825, -0.204095], [4.149175, 1.287675, 0.204095], [1.573825, 4.435325, -0.204095], [4.435325, 4.149175, 0.204095], [0.286136, 0.0, 2.040854], [2.575364, 2.8615, 2.040854], [1.287675, 1.573825, 4.285804], [4.149175, 1.287675, 3.877613], [1.573825, 4.435325, 4.285804], [4.435325, 4.149175, 3.877613], [-0.286136, 0.0, 6.122563], [3.147636, 2.8615, 6.122563], [0.0, 0.0, 0.0], [2.8615, 2.8615, 0.0], [0.0, 0.0, 4.081709], [2.8615, 2.8615, 4.081709], [2.8615, 0.0, 2.040854], [0.0, 2.8615, 2.040854], [2.8615, 0.0, 6.122563], [0.0, 2.8615, 6.122563]]}, "structure_after_relaxing_A": {"symbols": ["O", "O", "O", "O", "O", "O", "O", "O", "O", "O", "O", "O", "Lu", "Lu", "Lu", "Lu", "Y", "Y", "Y", "Y"], "cell": [[5.723, 0.0, 0.0], [0.0, 5.723, 0.0], [0.0, 0.0, 8.242719]], "positions": [[1.084142, 1.779941, 7.605905], [3.945642, 1.081559, 0.636814], [1.777358, 4.641441, 7.605905], [4.638858, 3.943059, 0.636814], [0.833187, 0.427526, 2.06068], [2.028313, 3.289026, 2.06068], [1.084142, 1.779941, 4.758174], [3.945642, 1.081559, 3.484545], [1.777358, 4.641441, 4.758174], [4.638858, 3.943059, 3.484545], [4.889813, -0.427526, 6.182039], [3.694687, 2.433974, 6.182039], [0.0, 0.0, 0.0], [2.8615, 2.8615, 0.0], [0.0, 0.0, 4.12136], [2.8615, 2.8615, 4.12136], [2.963644, -0.297734, 2.06068], [-0.102144, 2.563766, 2.06068], [2.759356, 0.297734, 6.182039], [0.102144, 3.159234, 6.182039]]}}], "superlattice": {"thicknesses_A": {"SrSnO₃": 22.2, "YLuO₃": 26.8}, "atoms_held": [1, 3, 6, 8, 11, 14, 17, 20, 23, 26, 29, 31, 34, 36, 39, 42, 45, 48, 51, 53, 56, 59, 63, 66, 70, 73, 76, 79, 82, 85, 89, 92, 95, 98, 102, 105, 108, 111, 115, 118], "structure_before_relaxing_A": {"symbols": ["O", "O", "O", "O", "O", "O", "O", "O", "O", "O", "O", "O", "O", "O", "O", "O", "O", "O", "O", "O", "O", "O", "O", "O", "O", "O", "O", "O", "O", "O", "O", "O", "O", "Sn", "Sn", "Sn", "Sn", "Sn", "Sn", "Sn", "Sn", "Sn", "Sn", "Sn", "Sr", "Sr", "Sr", "Sr", "Sr", "Sr", "Sr", "Sr", "Sr", "Sr", "Sr", "O", "O", "O", "O", "O", "O", "O", "O", "O", "O", "O", "O", "O", "O", "O", "O", "O", "O", "O", "O", "O", "O", "O", "O", "O", "O", "O", "O", "O", "O", "O", "O", "O", "O", "O", "O", "O", "O", "O", "Lu", "Lu", "Lu", "Lu", "Lu", "Lu", "Lu", "Lu", "Lu", "Lu", "Lu", "Lu", "Lu", "Y", "Y", "Y", "Y", "Y", "Y", "Y", "Y", "Y", "Y", "Y", "Y", "Y"], "cell": [[5.723, 0.0, 0.0], [0.0, 5.723, 0.0], [0.0, 0.0, 49.035063]], "positions": [[1.243903, 1.615774, 48.749224], [1.243903, 1.615774, 7.803698], [1.243903, 1.615774, 15.893235], [4.105403, 1.245726, 8.375376], [4.105403, 1.245726, 16.464913], [1.617597, 4.477274, 48.749224], [1.617597, 4.477274, 7.803698], [1.617597, 4.477274, 15.893235], [4.479097, 4.107226, 8.375376], [4.479097, 4.107226, 16.464913], [0.38416, 0.076092, 2.022384], [0.38416, 0.076092, 10.111921], [0.38416, 0.076092, 18.201458], [2.47734, 2.937592, 2.022384], [2.47734, 2.937592, 10.111921], [2.47734, 2.937592, 18.201458], [1.243903, 1.615774, 4.330608], [1.243903, 1.615774, 12.420145], [1.243903, 1.615774, 20.509682], [4.105403, 1.245726, 3.758929], [4.105403, 1.245726, 11.848466], [4.105403, 1.245726, 19.938003], [1.617597, 4.477274, 4.330608], [1.617597, 4.477274, 12.420145], [1.617597, 4.477274, 20.509682], [4.479097, 4.107226, 3.758929], [4.479097, 4.107226, 11.848466], [4.479097, 4.107226, 19.938003], [5.33884, 5.646908, 6.067153], [5.33884, 5.646908, 14.15669], [3.24566, 2.785408, 6.067153], [3.24566, 2.785408, 14.15669], [3.24566, 2.785408, 22.246227], [0.0, -0.0, -0.0], [0.0, -0.0, 8.089537], [0.0, -0.0, 16.179074], [2.8615, 2.8615, 8.089537], [2.8615, 2.8615, 16.179074], [0.0, -0.0, 4.044769], [0.0, -0.0, 12.134306], [0.0, -0.0, 20.223843], [2.8615, 2.8615, 4.044769], [2.8615, 2.8615, 12.134306], [2.8615, 2.8615, 20.223843], [2.892675, 5.571609, 2.022384], [2.892675, 5.571609, 10.111921], [2.892675, 5.571609, 18.201458], [5.691825, 2.710109, 2.022384], [5.691825, 2.710109, 10.111921], [5.691825, 2.710109, 18.201458], [2.830325, 0.151391, 6.067153], [2.830325, 0.151391, 14.15669], [0.031175, 3.012891, 6.067153], [0.031175, 3.012891, 14.15669], [0.031175, 3.012891, 22.246227], [1.084142, 1.779941, 23.670092], [1.084142, 1.779941, 31.912811], [1.084142, 1.779941, 40.15553], [3.945642, 1.081559, 24.94372], [3.945642, 1.081559, 33.186439], [3.945642, 1.081559, 41.429158], [3.945642, 1.081559, 0.636814], [1.777358, 4.641441, 23.670092], [1.777358, 4.641441, 31.912811], [1.777358, 4.641441, 40.15553], [4.638858, 3.943059, 24.94372], [4.638858, 3.943059, 33.186439], [4.638858, 3.943059, 41.429158], [4.638858, 3.943059, 0.636814], [0.833187, 0.427526, 26.367586], [0.833187, 0.427526, 34.610305], [0.833187, 0.427526, 42.853024], [2.028313, 3.289026, 26.367586], [2.028313, 3.289026, 34.610305], [2.028313, 3.289026, 42.853024], [1.084142, 1.779941, 29.06508], [1.084142, 1.779941, 37.307799], [1.084142, 1.779941, 45.550518], [3.945642, 1.081559, 27.791451], [3.945642, 1.081559, 36.03417], [3.945642, 1.081559, 44.276889], [1.777358, 4.641441, 29.06508], [1.777358, 4.641441, 37.307799], [1.777358, 4.641441, 45.550518], [4.638858, 3.943059, 27.791451], [4.638858, 3.943059, 36.03417], [4.638858, 3.943059, 44.276889], [4.889813, 5.295474, 22.246226], [4.889813, 5.295474, 30.488945], [4.889813, 5.295474, 38.731664], [4.889813, 5.295474, 46.974383], [3.694687, 2.433974, 30.488945], [3.694687, 2.433974, 38.731664], [3.694687, 2.433974, 46.974383], [0.0, 0.0, 24.306906], [0.0, 0.0, 32.549625], [0.0, 0.0, 40.792344], [2.8615, 2.8615, 24.306906], [2.8615, 2.8615, 32.549625], [2.8615, 2.8615, 40.792344], [2.8615, 2.8615, -0.0], [0.0, 0.0, 28.428266], [0.0, 0.0, 36.670985], [0.0, 0.0, 44.913704], [2.8615, 2.8615, 28.428266], [2.8615, 2.8615, 36.670985], [2.8615, 2.8615, 44.913704], [2.963644, 5.425266, 26.367586], [2.963644, 5.425266, 34.610305], [2.963644, 5.425266, 42.853024], [5.620856, 2.563766, 26.367586], [5.620856, 2.563766, 34.610305], [5.620856, 2.563766, 42.853024], [2.759356, 0.297734, 22.246226], [2.759356, 0.297734, 30.488945], [2.759356, 0.297734, 38.731664], [2.759356, 0.297734, 46.974383], [0.102144, 3.159234, 30.488945], [0.102144, 3.159234, 38.731664], [0.102144, 3.159234, 46.974383]]}, "structure_after_relaxing_A": {"symbols": ["O", "O", "O", "O", "O", "O", "O", "O", "O", "O", "O", "O", "O", "O", "O", "O", "O", "O", "O", "O", "O", "O", "O", "O", "O", "O", "O", "O", "O", "O", "O", "O", "O", "Sn", "Sn", "Sn", "Sn", "Sn", "Sn", "Sn", "Sn", "Sn", "Sn", "Sn", "Sr", "Sr", "Sr", "Sr", "Sr", "Sr", "Sr", "Sr", "Sr", "Sr", "Sr", "O", "O", "O", "O", "O", "O", "O", "O", "O", "O", "O", "O", "O", "O", "O", "O", "O", "O", "O", "O", "O", "O", "O", "O", "O", "O", "O", "O", "O", "O", "O", "O", "O", "O", "O", "O", "O", "O", "O", "Lu", "Lu", "Lu", "Lu", "Lu", "Lu", "Lu", "Lu", "Lu", "Lu", "Lu", "Lu", "Lu", "Y", "Y", "Y", "Y", "Y", "Y", "Y", "Y", "Y", "Y", "Y", "Y", "Y"], "cell": [[5.723, 0.0, 0.0], [0.0, 5.723, 0.0], [0.0, 0.0, 49.035063]], "positions": [[1.079916, 1.607755, 48.498174], [1.243903, 1.615774, 7.803698], [1.247882, 1.607316, 15.89374], [4.105403, 1.245726, 8.375376], [4.107705, 1.250168, 16.460881], [1.636301, 4.563304, 48.426359], [1.617597, 4.477274, 7.803698], [1.608071, 4.466293, 15.875402], [4.479097, 4.107226, 8.375376], [4.470715, 4.107299, 16.454851], [0.394708, 0.077965, 1.976573], [0.38416, 0.076092, 10.111921], [0.415523, 0.072504, 18.206842], [2.489128, 2.945722, 2.05978], [2.47734, 2.937592, 10.111921], [2.435869, 2.975015, 18.213951], [1.25693, 1.584865, 4.340961], [1.243903, 1.615774, 12.420145], [1.288995, 1.579773, 20.574784], [4.122796, 1.235666, 3.768012], [4.105403, 1.245726, 11.848466], [4.093558, 1.235968, 19.814241], [1.613375, 4.464931, 4.35534], [1.617597, 4.477274, 12.420145], [1.713533, 4.576483, 20.642943], [4.491015, 4.09596, 3.767758], [4.479097, 4.107226, 11.848466], [4.540415, 4.07328, 19.827105], [5.336871, 5.641084, 6.069578], [5.33884, 5.646908, 14.15669], [3.248713, 2.778918, 6.06859], [3.24566, 2.785408, 14.15669], [3.399463, 2.577746, 22.160801], [-0.067839, -0.052039, -0.083869], [0.0, 0.0, 8.089537], [0.001063, -0.008555, 16.183368], [2.8615, 2.8615, 8.089537], [2.855205, 2.861471, 16.1812], [0.007927, -0.018423, 4.040281], [0.0, 0.0, 12.134306], [-0.042493, 0.007494, 20.234712], [2.863456, 2.849772, 4.052208], [2.8615, 2.8615, 12.134306], [2.910737, 2.889571, 20.220838], [2.875223, 5.545815, 2.107078], [2.892675, 5.571609, 10.111921], [2.888806, 5.56451, 18.178419], [5.725112, 2.657751, 2.084584], [5.691825, 2.710109, 10.111921], [5.685985, 2.674248, 18.151885], [2.834128, 0.146624, 6.079851], [2.830325, 0.151391, 14.15669], [0.032379, 3.006067, 6.071453], [0.031175, 3.012891, 14.15669], [0.060094, 3.087148, 22.215609], [1.283278, 1.638274, 23.634168], [1.084142, 1.779941, 31.912811], [1.083544, 1.778321, 40.149473], [4.101276, 1.156472, 24.917658], [3.945642, 1.081559, 33.186439], [3.966663, 1.10954, 41.439604], [3.903004, 0.914805, 0.208011], [1.969965, 4.73252, 23.744731], [1.777358, 4.641441, 31.912811], [1.754904, 4.62784, 40.129922], [4.702656, 3.943303, 24.873679], [4.638858, 3.943059, 33.186439], [4.596111, 3.986148, 41.464229], [4.772006, 3.853804, 0.204653], [0.892322, 0.442562, 26.377486], [0.833187, 0.427526, 34.610305], [0.882814, 0.456738, 42.849357], [2.018626, 3.312593, 26.350589], [2.028313, 3.289026, 34.610305], [2.001901, 3.307003, 42.851164], [1.087841, 1.780981, 29.065364], [1.084142, 1.779941, 37.307799], [1.096191, 1.799839, 45.639335], [3.981236, 1.131046, 27.728247], [3.945642, 1.081559, 36.03417], [4.045693, 1.154939, 44.234349], [1.738317, 4.618167, 29.106087], [1.777358, 4.641441, 37.307799], [1.906874, 4.732091, 45.498141], [4.585299, 4.006368, 27.715229], [4.638858, 3.943059, 36.03417], [4.640144, 3.984364, 44.292691], [5.029577, 5.591738, 22.182188], [4.880308, 5.297893, 30.479539], [4.889813, 5.295474, 38.731664], [4.984563, 5.34384, 46.954666], [3.695816, 2.437231, 30.474477], [3.694687, 2.433974, 38.731664], [3.636792, 2.45449, 46.920694], [0.118769, -0.015491, 24.327304], [0.0, 0.0, 32.549625], [0.011219, 0.005389, 40.796328], [2.853956, 2.872182, 24.331128], [2.8615, 2.8615, 32.549625], [2.844213, 2.868266, 40.798205], [2.90756, 2.843826, -0.051377], [0.009085, 0.006823, 28.412964], [0.0, 0.0, 36.670985], [0.075572, 0.008737, 44.884015], [2.850498, 2.878877, 28.407505], [2.8615, 2.8615, 36.670985], [2.833264, 2.865806, 44.882999], [3.029443, 5.446412, 26.27973], [2.963644, 5.425266, 34.610305], [3.017135, 5.430592, 42.885702], [5.590095, 2.557305, 26.358089], [5.620856, 2.563766, 34.610305], [5.575571, 2.566947, 42.853209], [2.753597, 0.356509, 22.216809], [2.751854, 0.300398, 30.489692], [2.759356, 0.297734, 38.731664], [2.782125, 0.310287, 47.03695], [0.113726, 3.166147, 30.493057], [0.102144, 3.159234, 38.731664], [0.023079, 3.122188, 47.063684]]}}, "run_times": ["r²SCAN relaxation of a strained layer in the DFT code, 4 runs (20 atoms): 24 to 121 s each on 16 vCPUs (AMD EPYC, Intel Xeon).", "r²SCAN bands and permittivity of a strained layer in the DFT code, 2 runs (20 atoms): 63 to 165 s each on 16 vCPUs (AMD EPYC, Intel Xeon).", "r²SCAN, HSE06, dielectric-dependent hybrid and spin–orbit levels of a strained layer in the DFT code, 2 runs (20 atoms): 141 to 184 s each on 16 vCPUs (AMD EPYC, Intel Xeon).", "r²SCAN relaxation of the superlattice (120 atoms): 499 s on 16 vCPUs (Intel Xeon)."]}